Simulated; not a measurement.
{"formula": "YPtZn", "space_group": "Pnma", "property": "plasma frequency and Fermi velocity", "method": {"name": "r²SCAN", "program": "The DFT code and BoltzTraP2 26.3.1", "known_error": "In our tests on 28 metals, its plasma frequencies missed the measured ones by 13% in the median and were mostly too high, most of all in the magnets Fe and FeSn, at 1.7 and 2.6 times the measured."}, "notes": ["BoltzTraP2 interpolated the bands from 1050 irreducible k-points. The sums over the Fermi surface are at 300 K, without spin–orbit coupling. The plasma frequency is Drude's, unscreened. All electrons are taken to have one mean free path λ, which isn't calculated. Correlations that make electrons heavier are left out."], "caution": "The crystal's structure or ground state is in some doubt; see the notes after the results.", "values": {"plasma_frequency_eV": 4.02, "rms_fermi_velocity_1e5_m_per_s": 5.01, "resistivity_times_mean_free_path_1e-16_ohm_m2": 16.5, "lowest_plasma_frequency_eV": 2.67, "highest_plasma_frequency_eV": 4.87, "resistivity_times_mean_free_path_along_best_axis_1e-16_ohm_m2": 10.8, "resistivity_times_mean_free_path_along_worst_axis_1e-16_ohm_m2": 40.4}, "structure": {"cell": {"a": 6.933, "b": 4.144, "c": 8.091}, "sites": [["Y", "4c", 0.0389, 0.25, 0.1878], ["Pt", "4c", 0.2566, 0.25, 0.8823], ["Zn", "4c", 0.1412, 0.25, 0.5652]], "relaxed_in": "r²SCAN", "starting_structure": "a calculated one from the Materials Cloud three-dimensional crystals database, as copied in the data set Massive Atomic Diversity"}, "ground_state": {"method": "r²SCAN", "program": "dft", "energy_above_hull_meV_per_atom": 0, "magnetic_order": "none"}, "notes_on_the_results": {"notes": ["The plasma frequency is 4.87 eV along b, 4.19 along a and 2.67 along c, with a root mean square of 4.02.", "The resistivity times λ is 10.8 × 10⁻¹⁶ Ω m² along b, 15.5 along a and 40.4 along c, with a harmonic mean of 16.5.", "The remaining notes are on the crystal's structure and ground state.", "Learned potentials relaxed some other structures of this formula and put them higher, and DFT didn't calculate them, so one may still be lower."]}, "run_times": {"this_property": ["r²SCAN single point with band energies, 7 runs (12 atoms, 200 k-points): from 7 s (bands at 69 k-points) to 64 s (bands at 1,050 k-points) on 16 vCPUs (AMD EPYC), summing to 2.8 min.", "BoltzTraP2, band interpolation and Boltzmann transport, 4 runs (12 atoms, 8 bands): from 4 s (69 irreducible k-points) to 9 s (1,050 irreducible k-points) on 4 vCPUs, summing to 23 s.", "Together these used 46 vCPU-minutes."]}}